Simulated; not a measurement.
{"formula": "GaZr6N4", "space_group": "Cmcm", "property": "plasma frequency and Fermi velocity", "method": {"name": "r²SCAN", "program": "The DFT code and BoltzTraP2 26.3.1", "known_error": "In our tests on 28 metals, its plasma frequencies missed the measured ones by 13% in the median and were mostly too high, most of all in the magnets Fe and FeSn, at 1.7 and 2.6 times the measured."}, "notes": ["BoltzTraP2 interpolated the bands from 840 irreducible k-points. The sums over the Fermi surface are at 300 K, without spin–orbit coupling. The plasma frequency is Drude's, unscreened. All electrons are taken to have one mean free path λ, which isn't calculated. Correlations that make electrons heavier are left out."], "structure": {"cell": {"a": 3.341, "b": 10.996, "c": 17.148}, "sites": [["Ga", "4c", 0, 0.1609, 0.25], ["Zr", "4a", 0, 0, 0], ["Zr", "4c", 0, 0.8541, 0.25], ["Zr", "8f", 0, 0.2767, 0.0809], ["Zr", "8f", 0, 0.4625, 0.6491], ["N", "8f", 0, 0.0933, 0.6201], ["N", "8f", 0, 0.3613, 0.538]], "relaxed_in": "r²SCAN", "starting_structure": "a calculated one from the Alexandria database"}, "values": {"plasma_frequency_eV": 3.51, "rms_fermi_velocity_1e5_m_per_s": 3.93, "resistivity_times_mean_free_path_1e-16_ohm_m2": 17.2, "lowest_plasma_frequency_eV": 2.59, "highest_plasma_frequency_eV": 4.15, "resistivity_times_mean_free_path_along_best_axis_1e-16_ohm_m2": 12.7, "resistivity_times_mean_free_path_along_worst_axis_1e-16_ohm_m2": 28.6}, "ground_state": {"method": "r²SCAN", "program": "dft", "energy_above_hull_meV_per_atom": 46, "magnetic_order": "none"}, "notes_on_the_results": {"notes": ["The plasma frequency is 4.15 eV along a, 3.61 along c and 2.59 along b, with a root mean square of 3.51. On their own k-mesh, these sums have 0.44 states per eV and atom at the Fermi level.", "The resistivity times λ is 12.7 × 10⁻¹⁶ Ω m² along a, 16.5 along c and 28.6 along b, with a harmonic mean of 17.2."]}, "run_times": {"this_property": ["r²SCAN single point with band energies, 7 runs (22 atoms, 160 k-points): from 20 s (bands at 72 k-points) to 83 s (bands at 840 k-points) on 16 vCPUs (AMD EPYC), summing to 5.0 min.", "BoltzTraP2, band interpolation and Boltzmann transport, 4 runs (22 atoms, 10 bands): from 4 s (72 irreducible k-points) to 8 s (840 irreducible k-points) on 4 vCPUs (AMD EPYC), summing to 21 s.", "Together these used 82 vCPU-minutes."]}}